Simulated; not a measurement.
{"formula": "Y2FeCoGe2C", "space_group": "Cm", "property": "surface energy and work function", "of": {"face": "(0 0 1)", "terminations": ["YGe, with Co at 1.09 Å beneath it as cut", "YGe, with Fe at 1.10 Å beneath it as cut"]}, "method": {"name": "r²SCAN on a slab", "program": "dft", "known_error": "In our r²SCAN tests on four faces of Fe and Ni, work functions were 0.25 to 1.0 eV too low, and Fe's mean surface energy matched measurement; other magnets' are untested."}, "notes": ["The slab was started in the crystal's magnetic order, and no other was tried at the face.", "The surface stress is rough: in our test on one face of a metal, it went from 0.8 to 1.9 N/m with the mesh and the thickness.", "The moments are sizes, for each element's outermost atoms, however deep those lie. Each is within a sphere whose radius is about 0.4 of its atom's shortest bond, so a change in that bond at the face changes the value by that alone.", "The cut breaks 18.8 Y–Ge (3.04 to 3.05 Å), 4.7 Ge–Ge (2.80 Å), 4.7 Y–Co (3.32 Å) and 4.7 Y–Fe (3.33 Å) bonds per nm², for the two new faces together.", "The slab's two sides differ, so its energy and stress are their means, and any pair of numbers is in the order of the terminations.", "The slab is bare and stoichiometric. A learned potential (PET-OMat) chose its cut and starting positions, from which r²SCAN relaxed it, with its middle held. A reconstruction may have been missed, and no other thickness was tried.", "The remaining notes are on the crystal's structure and ground state.", "r²SCAN puts the magnetic metals Cr, Fe and Co too low in energy beside many of their compounds, so one that has been made can seem unstable, most of all where that element is among its competing phases.", "r²SCAN can give a metal moments that are too large, or that the real one lacks, and can choose the wrong order."], "caution": "The crystal's structure or ground state is in some doubt; see the notes after the results.", "structure": {"cell": {"a": 10.774, "b": 3.948, "c": 6.852, "beta": 128.63}, "sites": [["Y", "2a", 0, 0, 0], ["Y", "2a", 0.1152, 0, 0.5818], ["Fe", "2a", 0.3631, 0, 0.2042], ["Co", "2a", 0.7505, 0, 0.38], ["Ge", "2a", 0.3945, 0, 0.584], ["Ge", "2a", 0.7186, 0, 0.9972], ["C", "2a", 0.5565, 0, 0.2912]], "relaxed_in": "r²SCAN", "starting_structure": "a calculated one from the Open Quantum Materials Database", "slab": {"atoms": 28, "thickness_A": 10.7, "surface_cell": {"a": 5.73, "b": 7.9, "gamma": 70.0}}}, "values": {"mean_surface_energy_J_per_m2": 1.12, "work_function_eV": [3.14, 3.23], "mean_tensile_surface_stress_averaged_over_directions_N_per_m": 1.3, "outer_atoms_move_out_from_slab_middle_A": [{"Ge": 0.02, "Y": -0.07}, {"Y": -0.07, "Ge": 0.04}], "moment_within_spheres_of_topmost_atoms_μB": [{"Co": 1.0, "Fe": 1.66}, {"Co": 1.01, "Fe": 1.74}], "their_moment_within_spheres_in_the_crystal_μB": [{"Co": 0.88, "Fe": 1.62}, {"Co": 0.88, "Fe": 1.62}]}, "ground_state": {"method": "r²SCAN", "program": "dft", "energy_above_hull_meV_per_atom": 16, "magnetic_order": "antiferromagnetic"}, "notes_on_the_results": {"notes": ["The remaining notes are on the crystal's structure and ground state.", "In its magnetic order, a distortion strains the crystal by up to 0.2% and shifts atoms by up to 0.02 Å, which is averaged out in the structure that is given."]}, "run_times": {"this_property": ["The learned potential PET-OMat, first guess at the structure, which DFT may not use (14 atoms): 13 s on 4 vCPUs (AMD EPYC).", "The learned potential PET-OMat, screening and relaxations of candidate slabs, 3 runs (at most 96 atoms): from 1.9 min (1 face) to 4.7 min (14 faces) on 16 vCPUs (AMD EPYC), summing to 8.7 min.", "r²SCAN relaxation in a fixed cell, 4 runs (spin-polarised, cell with vacuum): from 65 s (28 atoms, 35 k-points, 4 steps) to 10 min (84 atoms, 15 k-points, 8 steps) on 16 vCPUs (AMD EPYC), summing to 17 min.", "r²SCAN single point, 8 runs (spin-polarised): from 99 s (28 atoms, 70 k-points, cell with vacuum) to 15 min (84 atoms, 28 k-points, cell with vacuum) on 16 vCPUs (AMD EPYC), summing to 38 min.", "Together these used 17 vCPU-hours.", "These runs were for 4 cuts of its faces together."]}}